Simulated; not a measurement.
{"formula": "K2LiInAs2", "space_group": "Cmce", "property": "point defect", "of": {"defect": "C on As's site", "site": ["As", "8e", 0.25, 0.3987, 0.25]}, "method": {"name": "r²SCAN+rVV10 supercell at one k-point, searched from several starting structures in PBEsol, corrected for its size, and set against HSE06's band edges", "program": "VASP 6.6.1, with our DFT code for the band edges and the permittivity, and pydefect 0.10.1 for the correction", "known_error": "Twenty-four acceptors' levels were 0.26 eV from measured ones on average, and mostly too deep; formation energies were 0.5 eV off for Schottky and Frenkel pairs, nearly all in halides, and a like calculation of neutral oxygen vacancies was 0.8 eV off."}, "notes": ["Charges from +1 to −1 were calculated, in a supercell of 48 atoms whose images lie 11.9 Å apart. There, at one mean-value k-point, away from Γ, VASP relaxed twelve defect structures with PBEsol, and then, with r²SCAN+rVV10, the best at each charge that the defect held. A relaxation stops, often at its first step in the second functional, once it is predicted to gain under 4 meV more in the first or 8 meV in the second, and that gain is counted. One that runs out of steps may have up to 50 meV left. The size correction (after Kumagai and Oba) uses a static permittivity of 9.0 to 14.0 by axis. Of two sites it is on the one that is lowest at a charge of −1, by 0.05 eV in PBEsol. Its other charges were started only there, and on another site its levels may differ.", "The remaining notes are on the crystal's structure and ground state.", "The gap in r²SCAN+rVV10 is typically 20 to 30% too narrow, by our tests."], "structure": {"cell": {"a": 12.818, "b": 15.461, "c": 6.367}, "sites": [["K", "8e", 0.25, 0.1766, 0.25], ["K", "8f", 0, 0.1741, 0.7263], ["Li", "8d", 0.3805, 0, 0], ["In", "8d", 0.1319, 0, 0], ["As", "8e", 0.25, 0.3987, 0.25], ["As", "8f", 0, 0.0984, 0.2312]], "relaxed_in": "r²SCAN+rVV10", "starting_structure": "a measured one from the Crystallography Open Database"}, "values": {"host_band_gap_eV": 1.42, "stable_charges": [1, 0, -1], "transition_levels": [{"charges": "+1/0", "above_valence_band_eV": 0.06, "below_conduction_band_eV": 1.36}, {"charges": "0/-1", "above_valence_band_eV": 0.7, "below_conduction_band_eV": 0.72}], "formation_energy_with_fermi_level_at_valence_band_top_eV": {"+1": 3.29, "0": 3.35, "-1": 4.05}, "formation_energy_with_fermi_level_in_mid_gap_eV": 3.34, "growth_for_these_energies": {"favours_the_defect": "most", "chemical_potentials_from_elements_at_0_K_eV": {"C": -0.05, "As": -1.63}, "in_equilibrium_with": ["solid K₃As from the Materials Project", "solid K₈In₁₁ from the Materials Project", "solid KLi₂As from the Materials Project", "solid KInC₄ from our own calculations"]}, "unpaired_electrons": {"+1": 2, "0": 1, "-1": 0}, "capture_of_a_carrier": {"charge_before": 0, "captures": "electron", "zero_phonon_line_eV": 0.72, "relaxation_energy_eV": 0.28, "mean_phonon_energy_meV": 29, "huang_rhys_factor": 9.5, "classical_barrier_to_nonradiative_capture_eV": 0.18, "emission_peak_if_radiative_eV": 0.44, "emission_width_at_300_K_eV": 0.3}}, "ground_state": {"method": "r²SCAN+rVV10", "program": "our DFT code", "energy_above_hull_meV_per_atom": 0, "magnetic_order": "none"}, "notes_on_the_results": {"notes": ["Aligned by the mean electrostatic potential, HSE06's valence-band top lies 0.18 eV below r²SCAN+rVV10's, and its conduction-band bottom 0.08 eV above r²SCAN+rVV10's, whose gap is 1.15 eV with the supercell's settings. Unless it is said below, a deep level stays put while those edges move, so its depth changes by that edge's shift.", "At a charge of −1, it has 2 In at 2.26 Å, 2 Li at 2.58 to 2.63 Å and 5 K at 3.33 to 3.43 Å, where As had 2 In at 2.70 Å, 2 Li at 2.79 Å and 5 K at 3.39 to 3.43 Å. At a charge of 0, with one unpaired electron and 67% of the atoms' spin on one C, it has 2 In at 2.31 Å, 2 Li at 2.65 to 2.71 Å and 5 K at 3.39 to 3.57 Å, where As had 2 In at 2.70 Å, 2 Li at 2.79 Å and 5 K at 3.39 to 3.43 Å. At a charge of +1, with two unpaired electrons and 68% of the atoms' spin on one C, it has 2 In at 2.30 Å and 2 Li at 2.56 to 2.61 Å, where As had 2 In at 2.70 Å, 2 Li at 2.79 Å and 5 K at 3.39 to 3.43 Å (of which 5 K are now 3.65 to 4.05 Å away), and lies 0.6 Å off the site.", "At a charge of 0 the defect can capture an electron from the conduction-band bottom, which frees 0.72 eV. The atoms then move, by 1.8 amu^½ Å in mass-weighted distance, and give 0.28 eV to phonons, so the emission peaks at 0.44 eV. Of that relaxation, 0.10 eV is the correction for the cell's size, mostly for the ions' polarisation beyond it. The motion and its forces are only those within the cell. By the forces that set off that motion, the phonons' mean energy is 29 meV, and so the Huang–Rhys factor is 9.5. That makes the band 0.21 eV wide at half its height in the cold, and 0.30 eV at 300 K. The two states' parabolas cross 0.18 eV up, which is the classical barrier to capture without light. Any error in HSE06's gap passes into these energies. Stiff modes rule the phonons' mean energy, so the Huang–Rhys factor is a lower bound. In our tests in GaN, this method's emission peaks were 0.15 to 0.9 eV too low.", "The level (+1/0) lies inside r²SCAN's own valence band, and would leave the gap if it moved with that edge to HSE06's. The level (+1/0) lies so near the valence-band top that the charge +1 may not be stable. Each charge's spin was chosen at a k-point that splits degenerate levels, and in PBEsol unless another came close there, so a higher one may be the true one. Only the nearest neighbours are listed, so longer bonds may be left out."]}, "run_times": {"this_property": ["Our DFT code, r²SCAN single point (24 atoms, 16 k-points): 22 s on 4 vCPUs (AMD EPYC).", "Our DFT code, r²SCAN single point (24 atoms, 72 k-points): 12 s on 16 vCPUs (AMD EPYC).", "Our DFT code, r²SCAN single point with band energies (24 atoms, 16 k-points, bands at 31 k-points): 12 s on 16 vCPUs (AMD EPYC).", "Our DFT code, r²SCAN single point with band energies, 3 runs (24 atoms, 16 k-points): from 27 s (bands at 9 k-points) to 31 s (bands at 5 k-points) on 4 vCPUs (AMD EPYC), summing to 86 s.", "Our DFT code, HSE06 single point with band energies (24 atoms, 45 k-points, bands at 1 k-point): 5.1 min on 32 vCPUs (AMD EPYC).", "Our DFT code, r²SCAN single point with band energies (24 atoms, 45 k-points, bands at 4 k-points): 12 s on 16 vCPUs (AMD EPYC).", "Our DFT code, r²SCAN DFPT Γ-point phonons, permittivity and Born charges with their ground state (24 atoms, 45 k-points, further k-points of its own for the field's response): 2.9 min on 16 vCPUs (AMD EPYC).", "pydefect, finite-size charge corrections, 19 runs: 2 s each on 4 vCPUs, summing to 38 s.", "Its runs, timed or not, include those on the perfect crystal, and any on an element, but not those behind its hull of competing phases."]}}